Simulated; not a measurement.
{"formula": "C10H10AgN3O5", "space_group": "P-1", "property": "electric field gradients and quadrupole couplings", "method": {"name": "r²SCAN+rVV10", "program": "dft", "known_error": "In our tests on 74 crystals, 83 quadrupole couplings of various elements lay typically 10% from the measured ones, and within 25% four times in five, though small ones can be far off."}, "notes": ["The gradients are for atoms at rest. Vzz is the tensor's principal value of largest size. A coupling is the size of eQVzz/h, for the isotope's tabulated quadrupole moment Q (Stone, IAEA, INDC(NDS)-0833, 2021). A site's number counts its element's sites in the structure's order.", "Our tests had no ²H, and no ¹⁴N in a molecule. Where water or a CH₃, NH₃ or NH₄ group turns, a measured coupling is an average, and can be far smaller.", "The remaining notes are on the crystal's structure and ground state.", "r²SCAN+rVV10 puts Cu's and Ag's filled d levels too high, so such a compound's gap is typically 0.6 to 1.1 eV too narrow, and can close."], "caution": "Some of these results are doubtful; see the notes after them.", "values": {"sites": {"Ag": {"Vzz_1e21_V_per_m2": -22.5, "asymmetry": 0.39}, "C1": {"Vzz_1e21_V_per_m2": -2.36, "asymmetry": 0.79}, "C2": {"Vzz_1e21_V_per_m2": 2.97, "asymmetry": 0.09}, "C3": {"Vzz_1e21_V_per_m2": -2.25, "asymmetry": 0.85}, "C4": {"Vzz_1e21_V_per_m2": -1.79, "asymmetry": 0.77}, "C5": {"Vzz_1e21_V_per_m2": 3.0, "asymmetry": 0.12}, "C6": {"Vzz_1e21_V_per_m2": -3.41, "asymmetry": 0.13}, "C7": {"Vzz_1e21_V_per_m2": -2.51, "asymmetry": 0.84}, "C8": {"Vzz_1e21_V_per_m2": -3.43, "asymmetry": 0.2}, "C9": {"Vzz_1e21_V_per_m2": 3.11, "asymmetry": 0.17}, "C10": {"Vzz_1e21_V_per_m2": 3.17, "asymmetry": 0.02}, "O1": {"Vzz_1e21_V_per_m2": 21.5, "asymmetry": 0.66, "isotope": "17O", "quadrupole_coupling_size_MHz": 13.3, "highest_NQR_line_MHz": 3.73}, "O2": {"Vzz_1e21_V_per_m2": 14.9, "asymmetry": 0.61, "isotope": "17O", "quadrupole_coupling_size_MHz": 9.2, "highest_NQR_line_MHz": 2.59}, "O3": {"Vzz_1e21_V_per_m2": 21.6, "asymmetry": 0.65, "isotope": "17O", "quadrupole_coupling_size_MHz": 13.4, "highest_NQR_line_MHz": 3.74}, "O4": {"Vzz_1e21_V_per_m2": 20.8, "asymmetry": 1.0, "isotope": "17O", "quadrupole_coupling_size_MHz": 12.9, "highest_NQR_line_MHz": 3.41}, "O5": {"Vzz_1e21_V_per_m2": 14.8, "asymmetry": 0.64, "isotope": "17O", "quadrupole_coupling_size_MHz": 9.16, "highest_NQR_line_MHz": 2.57}, "N1": {"Vzz_1e21_V_per_m2": -6.27, "asymmetry": 0.2, "Vzz_axis": "at 59° to its shortest bond (to C)", "isotope": "14N", "quadrupole_coupling_size_MHz": 3.1, "highest_NQR_line_MHz": 2.48}, "N2": {"Vzz_1e21_V_per_m2": -6.07, "asymmetry": 0.18, "Vzz_axis": "at 58° to its shortest bond (to C)", "isotope": "14N", "quadrupole_coupling_size_MHz": 3.0, "highest_NQR_line_MHz": 2.39}, "N3": {"Vzz_1e21_V_per_m2": 0.41, "asymmetry": 0.54, "Vzz_axis": "at 85° to its shortest bond (to O)", "isotope": "14N", "quadrupole_coupling_size_MHz": 0.202, "highest_NQR_line_MHz": 0.179}, "H1": {"Vzz_1e21_V_per_m2": 2.86, "asymmetry": 0.06, "isotope": "2H", "quadrupole_coupling_size_MHz": 0.197, "highest_NQR_line_MHz": 0.151}, "H2": {"Vzz_1e21_V_per_m2": 2.84, "asymmetry": 0.08, "isotope": "2H", "quadrupole_coupling_size_MHz": 0.196, "highest_NQR_line_MHz": 0.151}, "H3": {"Vzz_1e21_V_per_m2": 2.85, "asymmetry": 0.1, "isotope": "2H", "quadrupole_coupling_size_MHz": 0.197, "highest_NQR_line_MHz": 0.153}, "H4": {"Vzz_1e21_V_per_m2": 2.69, "asymmetry": 0.11, "isotope": "2H", "quadrupole_coupling_size_MHz": 0.186, "highest_NQR_line_MHz": 0.145}, "H5": {"Vzz_1e21_V_per_m2": 2.91, "asymmetry": 0.15, "isotope": "2H", "quadrupole_coupling_size_MHz": 0.201, "highest_NQR_line_MHz": 0.158}, "H6": {"Vzz_1e21_V_per_m2": 2.81, "asymmetry": 0.08, "isotope": "2H", "quadrupole_coupling_size_MHz": 0.194, "highest_NQR_line_MHz": 0.15}, "H7": {"Vzz_1e21_V_per_m2": 2.84, "asymmetry": 0.06, "isotope": "2H", "quadrupole_coupling_size_MHz": 0.196, "highest_NQR_line_MHz": 0.15}, "H8": {"Vzz_1e21_V_per_m2": 2.85, "asymmetry": 0.04, "isotope": "2H", "quadrupole_coupling_size_MHz": 0.197, "highest_NQR_line_MHz": 0.15}, "H9": {"Vzz_1e21_V_per_m2": 2.9, "asymmetry": 0.03, "isotope": "2H", "quadrupole_coupling_size_MHz": 0.2, "highest_NQR_line_MHz": 0.152}, "H10": {"Vzz_1e21_V_per_m2": 2.9, "asymmetry": 0.16, "isotope": "2H", "quadrupole_coupling_size_MHz": 0.2, "highest_NQR_line_MHz": 0.158}}}, "structure": {"cell": {"a": 8.049, "b": 8.308, "c": 10.4, "alpha": 70.72, "beta": 75.84, "gamma": 59.77}, "sites": [["Ag", "2i", 0.1179, 0.4202, 0.2988], ["C", "2i", 0.0177, 0.7463, 0.0314], ["C", "2i", 0.0859, 0.1303, 0.0802], ["C", "2i", 0.1936, 0.3854, 0.889], ["C", "2i", 0.204, 0.0257, 0.487], ["C", "2i", 0.2485, 0.136, 0.0967], ["C", "2i", 0.2572, 0.8715, 0.6023], ["C", "2i", 0.2737, 0.2023, 0.5776], ["C", "2i", 0.3052, 0.2649, 0.9987], ["C", "2i", 0.3184, 0.8885, 0.7094], ["C", "2i", 0.3252, 0.0562, 0.6963], ["O", "2i", 0.2122, 0.6323, 0.3979], ["O", "2i", 0.2499, 0.709, 0.6153], ["O", "2i", 0.3788, 0.5638, 0.208], ["O", "2i", 0.4343, 0.7231, 0.3071], ["O", "2i", 0.4614, 0.2729, 0.0136], ["N", "2i", 0.036, 0.3795, 0.875], ["N", "2i", 0.214, 0.1864, 0.475], ["N", "2i", 0.3439, 0.6407, 0.3044], ["H", "2i", 0.0382, 0.0308, 0.154], ["H", "2i", 0.1465, 0.7446, 0.0476], ["H", "2i", 0.1543, 0.0183, 0.4023], ["H", "2i", 0.2326, 0.4882, 0.811], ["H", "2i", 0.2294, 0.7002, 0.528], ["H", "2i", 0.2818, 0.3336, 0.5626], ["H", "2i", 0.3333, 0.0395, 0.182], ["H", "2i", 0.3631, 0.7702, 0.7994], ["H", "2i", 0.3712, 0.0742, 0.7777], ["H", "2i", 0.5031, 0.3467, 0.9277]], "relaxed_in": "r²SCAN+rVV10", "starting_structure": "a measured one from the Crystallography Open Database"}, "ground_state": {"method": "r²SCAN+rVV10", "program": "dft", "energy_above_hull_meV_per_atom": 372, "magnetic_order": "none"}, "notes_on_the_results": {"notes": ["By Löwdin's projections, N1's p orbital along the axis of Vzz holds 1.55 electrons, and the two across it 1.19 each on average; N2's p orbital along the axis of Vzz holds 1.55 electrons, and the two across it 1.20 each on average; N3's p orbital along the axis of Vzz holds 0.99 electrons, and the two across it 1.07 each on average. These counts move charge from anions to cations, so they compare only between sites with like neighbours, and to about 0.03 electron. In our tests such counts followed large changes of a gradient, but not always those of about 10%.", "Where the asymmetry is near 1, Vzz's sign and axis say little."]}, "run_times": {"this_property": ["r²SCAN+rVV10 single point with electric field gradients (58 atoms, 80 k-points): 35 s on 16 vCPUs (Intel Xeon).", "r²SCAN+rVV10 single point (58 atoms, 80 k-points): 79 s on 16 vCPUs (Intel Xeon).", "Together these used 30 vCPU-minutes."]}}